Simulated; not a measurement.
{"formula": "RbSbO2", "space_group": "C2/c", "property": "refractive index and optical absorption", "method": {"name": "r²SCAN by independent particles, moved to HSE06's gap, without excitons, local fields, phonons or spin–orbit coupling", "program": "dft", "known_error": "In our tests on 54 crystals with direct gaps over 1.2 eV, it missed the refractive index measured below the gap by 3% on average, while Abbe numbers were about a quarter too high, and absorption near the edge was often only half the measured."}, "notes": ["If p, d or f levels of Sb form a band edge, spin–orbit coupling mixes them, which can brighten a weak or forbidden transition, though not one that parity forbids, and can shrink the spread between polarisations.", "The onsets share the error of HSE06's gap. In our tests on 31 oxides and halides of Zn, Cd, Ga, In, Ge, Sn or Sb, HSE06's gap was nearly always narrower than the measured one, by 0.55 eV on average.", "Coordinates of k are in the reciprocal axes of the conventional cell.", "The remaining notes are on the crystal's structure and ground state.", "The gap in r²SCAN is typically 20 to 30% too narrow, by our tests."], "caution": "The crystal's structure or ground state is in some doubt; see the notes after the results.", "structure": {"cell": {"a": 8, "b": 9.021, "c": 5.596, "beta": 123.32}, "sites": [["Rb", "4e", 0, 0.1415, 0.25], ["Sb", "4e", 0, 0.5892, 0.25], ["O", "8f", 0.1756, 0.4528, 0.21]], "relaxed_in": "r²SCAN", "starting_structure": "a calculated one from the Materials Project"}, "values": {"refractive_index_at_long_wavelengths": 1.87, "electronic_permittivity": 3.51, "refractive_index_at_589_nm": 1.93, "refractive_index_at_589_nm_by_polarisation": {"along b": 1.85, "nearly perpendicular to the bc plane": 1.92, "at 8° from c": 2.02}, "birefringence_at_long_wavelengths": 0.159, "birefringence_at_589_nm": 0.179, "abbe_number": 20, "onset_of_direct_absorption_at_1_per_μm_eV": 3.46, "onset_above_band_gap_eV": 0.25, "onset_of_direct_absorption_at_10_per_μm_eV": 4.53, "direct_absorption_at_589_nm_per_μm": 0, "efficiency_of_an_ideal_solar_cell_0.5_μm_thick_by_direct_absorption_percent": 1.5}, "ground_state": {"method": "r²SCAN", "program": "dft", "energy_above_hull_meV_per_atom": 0, "magnetic_order": "none"}, "notes_on_the_results": {"notes": ["Every transition is moved up by 0.66 eV, which makes the least direct gap 3.23 eV, as in HSE06. That is also its band gap, to within 0.02 eV.", "The transition across r²SCAN's least direct gap, at the zone-boundary point k = (0, 1, 0), is forbidden or nearly so: its Kane energy 2|p|²/m is under 0.01 eV. The first transition at that point whose mean Kane energy is 1 eV or more lies 1.11 eV higher.", "Some polarisation reaches 1 per μm at 3.34 eV, and at 4.30 eV all of them do, a spread of 0.96 eV. The first polarisation lies along b and the last at 7° from c, 90° apart.", "Up to 10 eV, the mean ε₂, smoothed, has peaks of 3.6 at 5.0 eV, 4.5 at 6.8 eV and 2.8 at 9.1 eV.", "The remaining notes are on the crystal's structure and ground state.", "Learned potentials relaxed some other structures of this formula and put them higher, and DFT didn't calculate them, so one may still be lower."]}, "run_times": {"this_property": ["HSE06 single point with band energies (8 atoms, 60 k-points, bands at 3 k-points): 15 s on 16 vCPUs (AMD EPYC).", "r²SCAN single point with independent-particle optics, 2 runs (8 atoms, 90 k-points): 8 s (1 k-point for the optics, 16 empty bands) and 1.7 min (33 empty bands) on 4 vCPUs (AMD EPYC).", "Together these used 11 vCPU-minutes."]}}